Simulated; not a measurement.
{"formula": "Sr2Fe2O5", "space_group": "Ima2", "property": "infrared spectrum", "method": {"name": "r²SCAN+U (U = 2.5 eV on Fe), from the harmonic vibrations at Γ and the Born charges, with those charges from Berry phases, and with the electronic permittivity in HSE06", "program": "dft", "known_error": "In our tests of r²SCAN on 200 measured infrared and Raman lines of 41 crystals, half of the frequencies were within 1.6% and nine in ten within 7%, soft ones worst, but no intensity was compared with a measurement; none of those tests was on a magnet."}, "notes": ["In our tests HSE06's electronic permittivity was 5% below the measured one in MnO, and 7 to 25% below PBEsol+U's in four oxides.", "By symmetry, the optical modes are 12A2, seen in Raman spectra alone; and 13A1 + 12B1 + 14B2, seen in both Raman and infrared spectra.", "Only a few kinds of bond are examined in naming a mode's motion, so it may also stretch others.", "The lines are at their harmonic, transverse frequencies. Stability away from Γ wasn't calculated. Intensities are areas, averaged over directions and for a mole of the formula as it's written. A relative one has the largest as 100, and is null where symmetry forbids the line. Brackets give the direction of the field that is absorbed. Only the main shares of the kinetic energy are given.", "The remaining notes are on the crystal's structure and ground state.", "In our tests on oxides, the gap in r²SCAN with a U missed measured ones by 0.5 eV on average, and was about as often too wide as too narrow.", "r²SCAN+U can choose the wrong magnetic order, or give one to a crystal that really has none."], "caution": "Some of these results are doubtful; see the notes after them.", "structure": {"cell": {"a": 15.473, "b": 5.708, "c": 5.543}, "sites": [["Sr", "8c", 0.1087, 0.017, 0], ["Fe", "4a", 0, 0, 0.4953], ["Fe", "4b", 0.25, 0.5683, 0.0356], ["O", "4b", 0.25, 0.6408, 0.3698], ["O", "8c", 0.0086, 0.7474, 0.2468], ["O", "8c", 0.1397, 0.0514, 0.4808]], "relaxed_in": "r²SCAN+U (U = 2.5 eV on Fe)", "starting_structure": "a calculated one from the Materials Project"}, "values": {"infrared_active_lines": 39, "strongest_line_cm-1": 302, "its_intensity_km_per_mol": 917, "total_intensity_km_per_mol": 7732, "highest_polar_longitudinal_frequency_cm-1": 715, "lines": [{"frequency_cm-1": 109, "symmetry": "B1 (∥ a)", "relative_intensity": 0, "raman_active": true, "kinetic_energy": "Sr 97%"}, {"frequency_cm-1": 110, "symmetry": "A1 (∥ c)", "relative_intensity": 9, "raman_active": true, "kinetic_energy": "Sr 37%, Fe 36%, O 27%"}, {"frequency_cm-1": 118, "symmetry": "A2", "relative_intensity": null, "raman_active": true, "kinetic_energy": "Sr 92%"}, {"frequency_cm-1": 122, "symmetry": "B2 (∥ b)", "relative_intensity": 0, "raman_active": true, "kinetic_energy": "Sr 84%"}, {"frequency_cm-1": 124, "symmetry": "A2", "relative_intensity": null, "raman_active": true, "kinetic_energy": "Sr 93%"}, {"frequency_cm-1": 130, "symmetry": "B1 (∥ a)", "relative_intensity": 27, "raman_active": true, "kinetic_energy": "Fe 53%, Sr 40%"}, {"frequency_cm-1": 131, "symmetry": "B2 (∥ b)", "relative_intensity": 1, "raman_active": true, "kinetic_energy": "Sr 60%, Fe 31%"}, {"frequency_cm-1": 138, "symmetry": "A1 (∥ c)", "relative_intensity": 12, "raman_active": true, "kinetic_energy": "Sr 54%, O 24%, Fe 22%"}, {"frequency_cm-1": 146, "symmetry": "B1 (∥ a)", "relative_intensity": 14, "raman_active": true, "kinetic_energy": "Sr 57%, Fe 37%"}, {"frequency_cm-1": 154, "symmetry": "B2 (∥ b)", "relative_intensity": 0, "raman_active": true, "kinetic_energy": "Fe 72%, Sr 20%"}, {"frequency_cm-1": 158, "symmetry": "A2", "relative_intensity": null, "raman_active": true, "kinetic_energy": "Sr 87%"}, {"frequency_cm-1": 170, "symmetry": "B2 (∥ b)", "relative_intensity": 2, "raman_active": true, "kinetic_energy": "Fe 56%, Sr 23%, O 21%"}, {"frequency_cm-1": 176, "symmetry": "A2", "relative_intensity": null, "raman_active": true, "kinetic_energy": "O 58%, Fe 38%"}, {"frequency_cm-1": 178, "symmetry": "A1 (∥ c)", "relative_intensity": 5, "raman_active": true, "kinetic_energy": "Sr 58%, O 31%"}, {"frequency_cm-1": 184, "symmetry": "B2 (∥ b)", "relative_intensity": 3, "raman_active": true, "kinetic_energy": "O 57%, Fe 25%, Sr 18%"}, {"frequency_cm-1": 192, "symmetry": "A1 (∥ c)", "relative_intensity": 7, "raman_active": true, "kinetic_energy": "Fe 51%, Sr 27%, O 22%"}, {"frequency_cm-1": 200, "symmetry": "B1 (∥ a)", "relative_intensity": 42, "raman_active": true, "kinetic_energy": "O 54%, Sr 31%"}, {"frequency_cm-1": 202, "symmetry": "B2 (∥ b)", "relative_intensity": 9, "raman_active": true, "kinetic_energy": "Fe 50%, Sr 39%"}, {"frequency_cm-1": 222, "symmetry": "B1 (∥ a)", "relative_intensity": 2, "raman_active": true, "kinetic_energy": "O 95%"}, {"frequency_cm-1": 223, "symmetry": "A1 (∥ c)", "relative_intensity": 1, "raman_active": true, "kinetic_energy": "Sr 67%, Fe 20%"}, {"frequency_cm-1": 227, "symmetry": "B1 (∥ a)", "relative_intensity": 3, "raman_active": true, "kinetic_energy": "O 69%, Fe 21%"}, {"frequency_cm-1": 230, "symmetry": "A2", "relative_intensity": null, "raman_active": true, "kinetic_energy": "O 69%, Fe 24%"}, {"frequency_cm-1": 258, "symmetry": "A1 (∥ c)", "relative_intensity": 31, "raman_active": true, "kinetic_energy": "O 60%, Fe 35%"}, {"frequency_cm-1": 268, "symmetry": "B1 (∥ a)", "relative_intensity": 4, "raman_active": true, "kinetic_energy": "O 84%"}, {"frequency_cm-1": 279, "symmetry": "B2 (∥ b)", "relative_intensity": 51, "raman_active": true, "kinetic_energy": "O 63%, Fe 34%"}, {"frequency_cm-1": 282, "symmetry": "A2", "relative_intensity": null, "raman_active": true, "kinetic_energy": "O 79%, Fe 18%"}, {"frequency_cm-1": 288, "symmetry": "B2 (∥ b)", "relative_intensity": 54, "raman_active": true, "kinetic_energy": "O 67%, Fe 29%"}, {"frequency_cm-1": 292, "symmetry": "A2", "relative_intensity": null, "raman_active": true, "kinetic_energy": "O 92%"}, {"frequency_cm-1": 293, "symmetry": "A1 (∥ c)", "relative_intensity": 0, "raman_active": true, "kinetic_energy": "O 79%, Fe 18%"}, {"frequency_cm-1": 302, "symmetry": "A1 (∥ c)", "relative_intensity": 100, "raman_active": true, "kinetic_energy": "O 80%, Fe 19%"}, {"frequency_cm-1": 314, "symmetry": "B2 (∥ b)", "relative_intensity": 54, "raman_active": true, "kinetic_energy": "O 89%"}, {"frequency_cm-1": 334, "symmetry": "B1 (∥ a)", "relative_intensity": 78, "raman_active": true, "kinetic_energy": "Fe 48%, O 46%"}, {"frequency_cm-1": 353, "symmetry": "A2", "relative_intensity": null, "raman_active": true, "kinetic_energy": "Fe 74%, O 16%"}, {"frequency_cm-1": 355, "symmetry": "B2 (∥ b)", "relative_intensity": 0, "raman_active": true, "kinetic_energy": "O 94%"}, {"frequency_cm-1": 358, "symmetry": "A1 (∥ c)", "relative_intensity": 0, "raman_active": true, "kinetic_energy": "O 90%"}, {"frequency_cm-1": 361, "symmetry": "B1 (∥ a)", "relative_intensity": 38, "raman_active": true, "kinetic_energy": "O 48%, Fe 46%"}, {"frequency_cm-1": 377, "symmetry": "A1 (∥ c)", "relative_intensity": 15, "raman_active": true, "kinetic_energy": "O 71%, Fe 28%"}, {"frequency_cm-1": 388, "symmetry": "A2", "relative_intensity": null, "raman_active": true, "kinetic_energy": "O 93%"}, {"frequency_cm-1": 390, "symmetry": "B1 (∥ a)", "relative_intensity": 0, "raman_active": true, "kinetic_energy": "O 98%", "motion": "stretches Fe–O"}, {"frequency_cm-1": 429, "symmetry": "B1 (∥ a)", "relative_intensity": 2, "raman_active": true, "kinetic_energy": "O 94%"}, {"frequency_cm-1": 430, "symmetry": "B2 (∥ b)", "relative_intensity": 10, "raman_active": true, "kinetic_energy": "O 63%, Fe 37%", "motion": "stretches Fe–O"}, {"frequency_cm-1": 479, "symmetry": "A2", "relative_intensity": null, "raman_active": true, "kinetic_energy": "O 100%"}, {"frequency_cm-1": 504, "symmetry": "A1 (∥ c)", "relative_intensity": 44, "raman_active": true, "kinetic_energy": "O 97%", "motion": "stretches Fe–O"}, {"frequency_cm-1": 528, "symmetry": "B2 (∥ b)", "relative_intensity": 77, "raman_active": true, "kinetic_energy": "O 95%", "motion": "stretches Fe–O"}, {"frequency_cm-1": 551, "symmetry": "A2", "relative_intensity": null, "raman_active": true, "kinetic_energy": "O 79%, Fe 21%", "motion": "stretches Fe–O"}, {"frequency_cm-1": 557, "symmetry": "B2 (∥ b)", "relative_intensity": 8, "raman_active": true, "kinetic_energy": "O 90%", "motion": "stretches Fe–O"}, {"frequency_cm-1": 599, "symmetry": "A1 (∥ c)", "relative_intensity": 49, "raman_active": true, "kinetic_energy": "O 87%", "motion": "stretches Fe–O"}, {"frequency_cm-1": 625, "symmetry": "B1 (∥ a)", "relative_intensity": 84, "raman_active": true, "kinetic_energy": "O 74%, Fe 26%", "motion": "stretches Fe–O"}, {"frequency_cm-1": 650, "symmetry": "A1 (∥ c)", "relative_intensity": 0, "raman_active": true, "kinetic_energy": "O 96%", "motion": "stretches Fe–O"}, {"frequency_cm-1": 681, "symmetry": "A2", "relative_intensity": null, "raman_active": true, "kinetic_energy": "O 94%", "motion": "stretches Fe–O"}, {"frequency_cm-1": 695, "symmetry": "B2 (∥ b)", "relative_intensity": 2, "raman_active": true, "kinetic_energy": "O 98%", "motion": "stretches Fe–O"}]}, "ground_state": {"method": "r²SCAN+U", "program": "dft", "energy_above_hull_meV_per_atom": 0, "magnetic_order": "antiferromagnetic"}, "notes_on_the_results": {"notes": ["The second strongest line, at 625 cm⁻¹, is 84% as strong as the strongest, so a small error could make them change places.", "The Born charges, as means over directions and each element's atoms, are 2.47 for Sr, 3.50 for Fe and −2.39 for O. A line's dipole needn't follow from the mean Born charges, since their principal values run from 2.01 to 4.52 for Fe and from −3.89 to −1.48 for O."]}, "run_times": {"this_property": ["r²SCAN+U finite-difference Γ-point phonons with their ground state (36 atoms, 32 k-points, spin-polarised): 76 min on 16 vCPUs (AMD EPYC).", "r²SCAN+U single point with Berry-phase polarisation, 30 runs (36 atoms, 60 k-points, spin-polarised): 4.2 to 8.4 min each on 16 vCPUs (AMD EPYC), summing to 3.0 h.", "HSE06 single point (36 atoms, 12 k-points, spin-polarised): 1.9 min on 16 vCPUs (AMD EPYC).", "HSE06 DFPT permittivity and Born charges with their ground state (36 atoms, 12 k-points, spin-polarised): 34 min on 32 vCPUs (AMD EPYC).", "Together these used 87 vCPU-hours."]}}